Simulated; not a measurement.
{"formula": "SrPdPt2", "space_group": "R-3m", "property": "Bader charges", "method": {"name": "r²SCAN, with Bader's analysis of the density", "program": "our DFT code", "known_error": "In our tests on over 100 crystals, our DFT code's and VASP's mean charges of an element differed by 0.01 e in the median, and by about 0.3 e at most, in perchlorates, where our DFT code's match a calculation with all the electrons."}, "notes": ["Sites are numbered by element in the order of the structure's list, and are given only where an element's atoms differ by 0.05 e or more.", "A Bader charge is not an oxidation state: in a salt it's usually smaller, and in an alloy it also counts how the atoms share the space.", "Our own script averages the atoms' charges, and gives any maximum of the density on a bond between two like atoms of a non-metal or metalloid to those atoms.", "Electrons between the atoms, as in an electride, count as an atom's unless the density has a maximum there.", "The values leave out spin–orbit coupling."], "values": {"mean_charges_e": {"Sr": 1.4, "Pd": -0.22, "Pt": -0.59}, "charges_of_unlike_sites_e": {"Sr1": 1.46, "Sr2": 1.38, "Pd1": -0.34, "Pd2": -0.16}, "mean_basin_volumes_Å3": {"Sr": 16.9, "Pd": 17.8, "Pt": 21.1}}, "structure": {"cell": {"a": 5.454, "c": 26.865}, "sites": [["Sr", "3a", 0, 0, 0], ["Sr", "6c", 0, 0, 0.1407], ["Pd", "3b", 0, 0, 0.5], ["Pd", "6c", 0, 0, 0.3321], ["Pt", "18h", 0.1659, 0.8341, 0.2501]], "relaxed_in": "r²SCAN", "starting_structure": "a calculated one from the Open Quantum Materials Database"}, "ground_state": {"method": "r²SCAN", "program": "our DFT code", "energy_above_hull_meV_per_atom": 4, "magnetic_order": "none"}, "run_times": {"this_property": ["Our DFT code, r²SCAN single point with Bader charges (12 atoms, 500 k-points): 45 s on 4 vCPUs (AMD EPYC)."]}}